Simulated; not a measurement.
{"formula": "C5H9ErN2O8", "space_group": "C222_1", "property": "electronic permittivity and Born charges", "method": {"name": "HSE06 perturbation theory, with the ions held, on the structure from r²SCAN+rVV10", "program": "our DFT code", "known_error": "In our tests of HSE06 on 19 crystals without moments, the electronic permittivity was typically 2% from the measured one, and at worst 35% too low, but no tested crystal was molecular or hydrogen-bonded or had 4f in the core."}, "notes": ["The indices and the reflectance, at normal incidence, hold well below the gap and above the vibrations, and the polarisability is by Clausius and Mossotti's relation. A single permittivity is a mean over directions, and the single index and the reflectance follow from the mean electronic permittivity. The principal indices are listed lowest first, and the birefringence is their spread.", "Tensors have x along a and y in the plane of a and b, and a Born tensor is that of the atom at its site's listed position, with a row for each direction of the field. An element's sites are numbered in the structure's order.", "The structure's stability wasn't tested in HSE06.", "The remaining notes are on the crystal's structure and ground state.", "Er is calculated as trivalent, with its 4f electrons held in the core, so their moment and levels are left out. Its PAW file is pslibrary's, regenerated with an added f projector that was set by agreement with VASP.", "The gap in r²SCAN+rVV10 is usually too narrow, but the 4f levels that are left out, above all Pr's and Tb's, can really lie inside a wide gap, and make the real one narrower still."], "values": {"electronic_permittivity": 2.43, "refractive_index": 1.56, "principal_refractive_indices": [1.524, 1.559, 1.591], "birefringence": 0.067, "reflectance_below_the_gap": 0.048, "electronic_polarisability_Å3_per_formula_unit": 19.2, "electronic_permittivity_tensor": [[2.43, 0, 0], [0, 2.53, 0], [0, 0, 2.32]], "born_charges_e": [{"site": "N", "mean": -0.99, "tensor": [[-1.15, 0.4, 0.49], [-0.02, -0.81, 0.06], [0.51, -0.3, -0.99]]}, {"site": "H1", "mean": -0.01, "tensor": [[-0.24, 0, 0], [0, 0.07, 0.02], [0, 0.03, 0.15]]}, {"site": "H2", "mean": 0.23, "tensor": [[0.18, 0, -0.03], [0, 0.3, 0], [-0.02, 0, 0.22]]}, {"site": "H3", "mean": 0.01, "tensor": [[0.1, 0, 0.02], [0, -0.21, 0], [0.04, 0, 0.14]]}, {"site": "H4", "mean": 0.49, "tensor": [[0.33, -0.1, 0.06], [-0.05, 0.78, -0.1], [0.06, 0.03, 0.37]]}, {"site": "H5", "mean": 0.0, "tensor": [[0.1, -0.04, -0.06], [-0.01, -0.14, -0.11], [-0.05, -0.14, 0.02]]}, {"site": "H6", "mean": 0.54, "tensor": [[0.52, 0.18, -0.19], [0.14, 0.58, -0.18], [-0.18, -0.22, 0.52]]}, {"site": "Er", "mean": 4.24, "tensor": [[4.27, 0, 0.25], [0, 4.42, 0], [0.13, 0, 4.01]]}, {"site": "C1", "mean": 1.79, "tensor": [[1.51, 0, 0], [0, 2.6, -1.44], [0, -1.54, 1.25]]}, {"site": "C2", "mean": 1.01, "tensor": [[1.51, 0, -0.95], [0, 0.48, 0], [-1.06, 0, 1.05]]}, {"site": "C3", "mean": 1.57, "tensor": [[3.13, 0, 0.53], [0, 1.23, 0], [0.27, 0, 0.36]]}, {"site": "C4", "mean": 1.61, "tensor": [[0.92, -0.58, 1.0], [-0.67, 1.97, -0.87], [0.98, -0.82, 1.95]]}, {"site": "O1", "mean": -1.63, "tensor": [[-1.15, 0.21, 0.08], [0.68, -2.29, -1.09], [0.41, -1.13, -1.46]]}, {"site": "O2", "mean": -1.48, "tensor": [[-2.56, 0.53, 0.31], [0.05, -1.21, 0.02], [0.14, -0.08, -0.68]]}, {"site": "O3", "mean": -1.47, "tensor": [[-1.03, 0.54, -0.54], [0.41, -2.03, 0.43], [-0.57, 0.83, -1.37]]}, {"site": "O4", "mean": -1.49, "tensor": [[-1.23, 0.3, 0.78], [0.5, -1.29, -0.87], [0.77, -0.41, -1.95]]}]}, "structure": {"cell": {"a": 6.579, "b": 18.25, "c": 8.317}, "sites": [["N", "8c", 0.1413, 0.0603, 0.1664], ["H", "4a", 0.7463, 0, 0], ["H", "4b", 0, 0.1532, 0.25], ["H", "4b", 0, 0.8117, 0.25], ["H", "8c", 0.16, 0.0048, 0.1725], ["H", "8c", 0.2034, 0.2092, 0.4449], ["H", "8c", 0.2388, 0.0913, 0.0997], ["Er", "4b", 0, 0.3567, 0.25], ["C", "4a", 0.5785, 0, 0], ["C", "4b", 0, 0.0935, 0.25], ["C", "4b", 0, 0.872, 0.25], ["C", "8c", 0.2322, 0.2558, 0.5265], ["O", "8c", 0.0128, 0.4492, 0.429], ["O", "8c", 0.1664, 0.0959, 0.727], ["O", "8c", 0.1735, 0.318, 0.4821], ["O", "8c", 0.1777, 0.2566, 0.1567]], "relaxed_in": "r²SCAN+rVV10", "starting_structure": "a measured one from the Crystallography Open Database"}, "ground_state": {"method": "r²SCAN+rVV10", "program": "our DFT code", "energy_above_hull_meV_per_atom": 123, "magnetic_order_without_4f_moments": "none"}, "run_times": {"this_property": ["Our DFT code, HSE06 single point (50 atoms, 6 k-points): 63 s on 16 vCPUs (Intel Xeon).", "Our DFT code, HSE06 DFPT permittivity and Born charges with their ground state (50 atoms, 6 k-points): 5.8 min on 16 vCPUs (Intel Xeon).", "Together these used 1.8 vCPU-hours."]}}